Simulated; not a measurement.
{"formula": "VF4", "space_group": "C2/m", "property": "refractive index and optical absorption", "method": {"name": "r²SCAN+U+rVV10 by independent particles, moved to HSE06's gap, without excitons, local fields, phonons or spin–orbit coupling", "program": "dft", "known_error": "We have no test on magnets, and in our tests on 54 other crystals with direct gaps over 1.2 eV, it missed the refractive index measured below the gap by 3% on average."}, "notes": ["In a magnet one shift for all transitions is crude, and those within an ion's own shell, which colour many such crystals, are missing. Local fields would lower the index and the absorption most for light polarised perpendicular to its chains.", "The onsets share the error of HSE06's gap. In our tests on 44 magnetic insulators of 3d metals, HSE06 missed the measured gap, mostly an edge of absorption, by 0.7 eV on average, and was usually too wide.", "Coordinates of k are in the reciprocal axes of the conventional cell.", "The remaining notes are on the crystal's structure and ground state.", "In our tests on five chlorides and bromides, the gap in r²SCAN with a U was up to 1.5 eV too narrow. We have tested no fluoride, whose gap may be several eV too narrow.", "r²SCAN+U+rVV10 can choose the wrong magnetic order, or give one to a crystal that really has none.", "A U can give moments to a compound with one d electron that really has none, as it does the metal SrVO₃, and VO₂, whose ions really pair."], "caution": "Some of these results are doubtful; see the notes after them.", "values": {"refractive_index_at_long_wavelengths": 1.67, "electronic_permittivity": 2.79, "refractive_index_at_589_nm": 1.7, "refractive_index_at_589_nm_by_polarisation": {"at 10° from a": 1.52, "along b": 1.65, "nearly perpendicular to the ab plane": 1.91}, "birefringence_at_long_wavelengths": 0.363, "birefringence_at_589_nm": 0.392, "abbe_number": 37, "onset_of_direct_absorption_at_1_per_μm_eV": 6.16, "onset_above_band_gap_eV": 2.09, "onset_of_direct_absorption_at_10_per_μm_eV": 6.23, "direct_absorption_at_589_nm_per_μm": 0, "efficiency_of_an_ideal_solar_cell_0.5_μm_thick_by_direct_absorption_percent": 0.0}, "structure": {"cell": {"a": 9.806, "b": 3.018, "c": 4.617, "beta": 116.52}, "sites": [["V", "2a", 0, 0, 0], ["F", "4i", 0.1174, 0, 0.4125], ["F", "4i", 0.3882, 0, 0.051]], "relaxed_in": "r²SCAN+U+rVV10 (U = 1 eV on V)", "starting_structure": "a calculated one from the Materials Project"}, "ground_state": {"method": "r²SCAN+U+rVV10", "program": "dft", "energy_above_hull_meV_per_atom": 52, "magnetic_order": "ferromagnetic", "kind_of_order_is_decided_in_this_method": false}, "notes_on_the_results": {"notes": ["Every transition is moved up by 1.91 eV, which makes the least direct gap 4.17 eV, as in HSE06. The band gap in HSE06 is 4.07 eV, and without phonons nothing is absorbed between the two.", "The transition across r²SCAN+U+rVV10's least direct gap, at a point near k = (0.52, 0.19, −0.52), is forbidden or nearly so: its Kane energy 2|p|²/m is under 0.01 eV. No transition at that point up to 3.0 eV higher has a mean Kane energy of 1 eV.", "Direct absorption that is under 1 per μm, but can still matter in a thick piece, begins at the least direct gap of 4.17 eV.", "Some polarisation reaches 1 per μm at 4.18 eV, but from 4.23 to 6.14 eV none does, and only at 6.17 eV do they all. The first polarisation lies perpendicular to the ab plane and the last at 22° from c, 49° apart. In between, the strongest absorption falls back to 0.00 per μm, at 4.92 eV.", "Up to 11 eV, the mean ε₂, smoothed by 0.1 eV, has 5 peaks, of which the lowest in energy and the most prominent are 4.2 at 6.5 eV, 4.6 at 7.3 eV, 3.9 at 10.0 eV and 5.1 at 10.8 eV.", "A weaker band lies below the main absorption, and the onset at 1 per μm may be either's.", "The remaining notes are on the crystal's structure and ground state.", "The crystal's relaxation began in space group P2_1/c with 20 atoms in the primitive cell, and ended within 0.03 Å of the higher symmetry of space group C2/m.", "The crystal lies 52 meV per atom above another structure of this formula, a measured one (COD 1539645) in space group P2_1/c.", "The magnetic order is undecided, since the lowest states are too close to rank with confidence."]}, "run_times": {"this_property": ["HSE06 single point with band energies (5 atoms, 135 k-points, bands at 8 k-points, spin-polarised): 19 s on 16 vCPUs (Intel Xeon).", "r²SCAN+U+rVV10 single point with independent-particle optics (5 atoms, 640 k-points, 41 bands, k·p interpolation between the k-points, spin-polarised): 69 s on 4 vCPUs (Intel Xeon).", "r²SCAN+U+rVV10 single point with independent-particle optics (5 atoms, 640 k-points, 1 k-point for the optics, 13 empty bands, spin-polarised): 65 s on 4 vCPUs (Intel Xeon).", "Together these used 14 vCPU-minutes."]}}